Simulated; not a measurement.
{"material": "amorphous SiO₂/largely crystalline HfO₂ with an oxide layer of La", "family": "dipole layers between amorphous silica and largely crystalline hafnia", "design": {"dopant": "La", "codopant": null, "share": 50}, "added_cations_1e14_per_cm2": {"La": 7.26}, "method": "Learned potentials made this structure. NEP89 quenched the two films, and PET-MAD relaxed them, and then, with every mass set to 25 u, melted the middle of the stack at 5000 K, held it at 3200 K for 4.5 ps, cooled it to 1400 K in 9 ps and then to 100 K, and relaxed it. r²SCAN at 500 eV (PAW, Γ point, dipole correction) then relaxed it for up to 12 steps, towards 0.12 eV/Å. Atoms tagged 0 stayed where the potentials put them, and those tagged 2 moved as one body. The undoped stacks' and crystalline oxides' values were calculated beforehand in the DFT code, with the same PAW files. A threshold shift is the vacuum step of a blank, which is the same stack with a layer of HfO₂, less this stack's.", "check_against_measurements": "This method missed its check: for six elements, differences between mean shifts were 0.32 V off, where 0.25 was allowed and predicting no change gives 0.44. That supports a large change's direction, and not its size. The other quantities are unchecked.", "limits": "There is no silicon channel, gate metal or fixed charge, and the layer was put at the interface by hand. The potentials have no explicit long-range electrostatics. PET-MAD's energies favour large dipoles more than r²SCAN's do, so it probably exaggerates differences between layers. The slab's free faces can set its gap. The melt's height is fixed by an assumed volume for each oxide, which the added thickness mostly repeats.", "note": "This is one small glass. Its step scatters from glass to glass by 0.6 to 1.2 V, depending on the layer, so only the mean of many is a prediction. A state's shares are as the DFT code divides it among the atoms, and another division would give other shares.", "zero_of_the_shifts": "The blank only adds HfO₂ to HfO₂, which should shift nothing, yet its vacuum step lies 0.26 ± 0.05 V from that of the stack with no layer, for an unknown cause. So the zero of these shifts is unsure by about that much, and those from the blank were mostly more negative than the measured ones.", "threshold_shift_of_all_cells_V": {"mean": -0.573, "standard_error": 0.06, "cells": 127, "mean_from_the_stack_with_no_layer": -0.309}, "r2SCAN": {"vacuum_step_hafnia_less_silica_eV": -0.274, "slab_gap_eV": 3.244, "highest_filled_state_shares": {"Si": 0.0, "O": 0.94, "Hf": 0.05, "La": 0.01}, "lowest_empty_state_shares": {"Si": 0.01, "O": 0.04, "Hf": 0.0, "La": 0.95}, "threshold_shift_V": -0.974, "largest_force_left_eV_per_angstrom": 0.184, "dopants": {"La": {"effective_coordination_number": 5.41, "oxygen_bond_angstrom": 2.446, "share_of_its_oxygens_on_Si": 0.4, "share_of_its_oxygens_on_Hf": 0.78}}, "Si_O_Si_bridges": 40, "oxygens_on_one_Si": 16, "O_O_bonds": 0}, "structure_from_the_learned_potentials": {"cell_angstrom": [10.5, 10.5, 30.0], "elements": "Si O O O O O O Si O Si O O Si O Si Si O O O O O O O Si O Si Si Si O Si O O Si O Si O O O Si Si O O O O O O Si Si O O O O O O Si Si O O O O O Si Si O O O O Si O Si O Si Hf O O Hf O O Hf Hf Hf O O Hf O O Hf O O O O O O Hf Hf O O Hf O O O O O O O O Hf O O Hf O O Hf Hf O O Hf O O O O O O Hf O Hf O O O Hf O O O Hf Hf Hf Hf O O O O O Hf Hf La La O La O O O La O La La La O O O O La O O O", "tags": "11101010101011101001100101010110001111101001011000011100110100110100000121111222111222112121221211121112111222122122121122212111121221212121222211111111111111111111", "positions_angstrom": [[8.821, 5.278, 11.901], [1.745, 0.377, 11.454], [2.36, 5.258, 18.766], [4.388, 4.452, 6.354], [2.562, 8.292, 12.02], [7.135, 4.186, 6.287], [9.978, 1.72, 11.905], [8.097, 5.47, 6.662], [4.747, 2.254, 13.22], [2.338, 1.19, 6.098], [6.46, 1.082, 10.114], [5.652, 2.505, 7.731], [5.558, 7.612, 9.928], [6.973, 6.83, 10.006], [2.584, 4.034, 17.742], [0.326, 8.301, 8.723], [8.787, 6.934, 11.895], [5.387, 7.601, 8.332], [7.51, 8.94, 7.265], [5.634, 9.096, 10.577], [3.921, 6.522, 13.464], [2.685, 3.723, 8.066], [7.8, 0.941, 7.856], [1.192, 4.685, 12.403], [9.202, 10.196, 5.71], [6.652, 10.244, 11.069], [0.176, 9.542, 6.041], [3.342, 6.857, 12.028], [9.549, 5.746, 5.962], [0.928, 1.833, 11.316], [1.059, 5.165, 13.91], [5.148, 8.707, 6.07], [6.307, 1.23, 8.503], [0.181, 9.492, 7.655], [1.486, 9.27, 11.296], [1.763, 3.094, 12.123], [9.505, 8.086, 9.622], [4.429, 6.804, 10.775], [7.338, 5.377, 9.375], [5.132, 10.328, 6.326], [8.401, 4.755, 13.326], [1.743, 5.409, 6.126], [5.978, 4.854, 8.568], [2.441, 5.491, 11.619], [0.517, 6.892, 7.933], [3.517, 2.161, 9.856], [5.676, 1.061, 13.81], [0.481, 6.482, 6.359], [0.49, 7.967, 5.573], [2.345, 2.781, 5.641], [3.814, 0.568, 5.781], [6.447, 0.332, 12.554], [1.508, 8.766, 9.738], [10.356, 4.867, 11.506], [2.765, 4.144, 6.496], [6.256, 7.944, 7.001], [7.828, 4.615, 10.721], [9.341, 5.733, 18.212], [8.501, 5.274, 8.238], [6.836, 1.708, 14.788], [6.557, 0.323, 5.663], [7.849, 10.387, 6.594], [10.022, 7.169, 17.883], [0.002, 8.958, 11.911], [1.267, 0.123, 5.469], [0.952, 2.328, 9.759], [5.297, 0.058, 7.952], [2.272, 2.344, 8.812], [1.971, 1.234, 7.682], [5.749, 4.013, 7.177], [7.004, 6.656, 6.382], [9.183, 8.322, 11.187], [10.0, 2.131, 24.096], [4.751, 7.032, 16.56], [7.469, 3.745, 20.839], [0.892, 5.714, 20.249], [9.808, 7.003, 20.487], [3.602, 3.88, 24.523], [2.159, 7.379, 23.001], [4.75, 5.628, 24.089], [8.061, 2.153, 16.89], [8.277, 0.192, 16.693], [2.727, 9.432, 18.915], [9.998, 5.63, 24.105], [6.0, 5.629, 22.504], [6.042, 0.378, 24.47], [3.109, 2.186, 20.385], [2.126, 3.885, 20.942], [8.85, 7.382, 24.531], [7.063, 3.91, 16.395], [8.853, 0.387, 24.531], [9.972, 9.963, 20.093], [8.851, 3.879, 24.526], [4.749, 9.126, 24.094], [1.218, 9.009, 20.2], [0.749, 9.124, 22.519], [4.684, 0.8, 20.352], [0.631, 1.893, 16.49], [9.696, 2.287, 18.054], [0.793, 3.882, 24.469], [6.536, 5.586, 18.935], [2.084, 7.272, 20.95], [0.685, 0.031, 17.48], [3.277, 9.127, 22.707], [7.41, 7.336, 20.853], [4.647, 7.883, 20.195], [6.036, 5.54, 17.037], [8.529, 2.132, 22.707], [0.793, 0.38, 24.469], [7.415, 7.381, 22.997], [6.649, 9.261, 18.719], [3.602, 7.378, 24.522], [10.0, 9.13, 24.106], [8.324, 5.581, 20.08], [8.528, 9.133, 22.72], [3.274, 5.629, 22.706], [9.796, 9.409, 16.14], [0.756, 2.13, 22.514], [4.723, 3.368, 20.219], [7.601, 0.504, 20.787], [0.748, 5.633, 22.517], [3.28, 2.128, 22.712], [6.043, 3.885, 24.469], [6.308, 2.141, 20.279], [3.602, 0.377, 24.525], [4.768, 9.569, 19.343], [6.556, 1.991, 18.305], [2.149, 8.575, 15.682], [4.579, 10.241, 17.365], [7.416, 0.382, 23.003], [1.903, 0.531, 20.852], [8.527, 5.632, 22.716], [6.042, 7.375, 24.465], [8.175, 9.007, 19.967], [7.413, 3.882, 22.997], [2.557, 9.961, 16.923], [4.748, 2.129, 24.102], [10.324, 7.263, 16.272], [6.002, 2.135, 22.519], [9.507, 2.699, 15.473], [0.792, 7.381, 24.479], [6.003, 9.125, 22.512], [2.164, 3.878, 22.997], [2.165, 0.378, 22.998], [9.924, 1.895, 20.41], [4.179, 3.444, 11.454], [9.0, 8.439, 18.06], [4.77, 1.956, 16.483], [8.511, 9.157, 14.678], [0.902, 7.486, 18.677], [4.976, 0.005, 14.78], [8.908, 0.863, 13.681], [9.96, 4.302, 20.363], [9.152, 5.18, 15.393], [4.515, 5.792, 20.414], [6.435, 8.868, 16.155], [0.16, 0.407, 15.056], [4.052, 4.273, 16.993], [2.609, 2.541, 18.48], [2.597, 1.319, 16.09], [2.699, 6.462, 15.478], [8.106, 9.553, 11.23], [1.405, 3.893, 16.635], [7.378, 6.638, 16.129]]}, "structure_after_r2SCAN": {"cell_angstrom": [10.5, 10.5, 30.0], "elements": "Si O O O O O O Si O Si O O Si O Si Si O O O O O O O Si O Si Si Si O Si O O Si O Si O O O Si Si O O O O O O Si Si O O O O O O Si Si O O O O O Si Si O O O O Si O Si O Si Hf O O Hf O O Hf Hf Hf O O Hf O O Hf O O O O O O Hf Hf O O Hf O O O O O O O O Hf O O Hf O O Hf Hf O O Hf O O O O O O Hf O Hf O O O Hf O O O Hf Hf Hf Hf O O O O O Hf Hf La La O La O O O La O La La La O O O O La O O O", "tags": "11101010101011101001100101010110001111101001011000011100110100110100000121111222111222112121221211121112111222122122121122212111121221212121222211111111111111111111", "positions_angstrom": [[8.776, 5.221, 11.853], [1.74, 0.331, 11.432], [2.328, 5.143, 18.656], [4.388, 4.452, 6.354], [2.545, 8.215, 12.008], [7.135, 4.186, 6.287], [9.921, 1.614, 11.838], [8.097, 5.47, 6.662], [4.624, 1.993, 13.438], [2.338, 1.19, 6.098], [6.473, 1.036, 10.103], [5.652, 2.505, 7.731], [5.532, 7.569, 9.931], [6.959, 6.808, 10.007], [2.523, 3.948, 17.607], [0.326, 8.301, 8.723], [8.793, 6.875, 11.844], [5.387, 7.601, 8.332], [7.51, 8.94, 7.265], [5.606, 9.058, 10.565], [3.832, 6.357, 13.43], [2.685, 3.723, 8.066], [7.8, 0.941, 7.856], [1.139, 4.626, 12.34], [9.202, 10.196, 5.71], [6.635, 10.19, 11.048], [0.176, 9.542, 6.041], [3.299, 6.761, 11.993], [9.549, 5.746, 5.962], [0.878, 1.764, 11.288], [0.99, 5.113, 13.842], [5.148, 8.707, 6.07], [6.307, 1.23, 8.503], [0.181, 9.492, 7.655], [1.489, 9.222, 11.293], [1.694, 3.02, 12.132], [9.493, 8.093, 9.6], [4.406, 6.755, 10.762], [7.327, 5.36, 9.366], [5.132, 10.328, 6.326], [8.282, 4.703, 13.251], [1.743, 5.409, 6.126], [5.978, 4.854, 8.568], [2.377, 5.422, 11.544], [0.517, 6.892, 7.933], [3.513, 2.165, 9.866], [5.518, 0.686, 13.845], [0.481, 6.482, 6.359], [0.49, 7.967, 5.573], [2.345, 2.781, 5.641], [3.814, 0.568, 5.781], [6.406, 0.295, 12.515], [1.516, 8.737, 9.729], [10.299, 4.779, 11.454], [2.765, 4.144, 6.496], [6.256, 7.944, 7.001], [7.804, 4.561, 10.676], [9.254, 5.588, 18.033], [8.501, 5.274, 8.238], [6.659, 1.229, 14.93], [6.557, 0.323, 5.663], [7.849, 10.387, 6.594], [10.001, 6.996, 17.724], [0.001, 8.907, 11.892], [1.267, 0.123, 5.469], [0.944, 2.302, 9.745], [5.297, 0.058, 7.952], [2.272, 2.344, 8.812], [1.971, 1.234, 7.682], [5.749, 4.013, 7.177], [7.004, 6.656, 6.382], [9.177, 8.282, 11.174], [9.996, 1.97, 23.935], [4.619, 6.964, 16.499], [7.457, 3.584, 20.678], [0.86, 5.577, 20.126], [9.746, 6.843, 20.293], [3.598, 3.719, 24.361], [2.156, 7.218, 22.84], [4.746, 5.467, 23.928], [8.068, 1.961, 16.798], [8.512, 0.072, 16.516], [2.758, 9.315, 18.634], [9.994, 5.47, 23.943], [5.996, 5.468, 22.343], [6.038, 0.217, 24.309], [3.114, 2.049, 20.218], [2.102, 3.711, 20.785], [8.846, 7.221, 24.37], [6.89, 3.725, 16.277], [8.85, 0.226, 24.37], [10.022, 9.787, 19.888], [8.847, 3.718, 24.365], [4.745, 8.965, 23.933], [1.293, 8.894, 19.982], [0.746, 8.963, 22.358], [4.685, 0.644, 20.197], [0.636, 1.799, 16.316], [9.71, 2.178, 17.92], [0.789, 3.721, 24.308], [6.482, 5.452, 18.749], [2.066, 7.142, 20.787], [0.8, -0.011, 17.298], [3.274, 8.966, 22.546], [7.374, 7.182, 20.682], [4.59, 7.781, 19.99], [5.947, 5.472, 16.86], [8.525, 1.971, 22.546], [0.79, 0.22, 24.308], [7.411, 7.22, 22.836], [6.692, 9.103, 18.557], [3.598, 7.218, 24.36], [9.997, 8.969, 23.945], [8.269, 5.42, 19.904], [8.524, 8.972, 22.559], [3.27, 5.468, 22.544], [10.103, 9.224, 15.934], [0.752, 1.969, 22.352], [4.725, 3.217, 20.034], [7.626, 0.331, 20.628], [0.744, 5.473, 22.356], [3.276, 1.967, 22.551], [6.039, 3.725, 24.308], [6.305, 1.974, 20.144], [3.598, 0.216, 24.364], [4.79, 9.455, 19.13], [6.577, 1.786, 18.191], [1.791, 8.593, 15.556], [4.658, 10.24, 17.195], [7.412, 0.221, 22.842], [1.932, 0.367, 20.671], [8.523, 5.471, 22.555], [6.038, 7.214, 24.304], [8.225, 8.835, 19.804], [7.409, 3.721, 22.836], [2.675, 9.934, 16.66], [4.745, 1.968, 23.94], [10.366, 6.988, 16.122], [5.999, 1.974, 22.358], [9.426, 2.584, 15.342], [0.788, 7.22, 24.318], [5.999, 8.964, 22.351], [2.16, 3.718, 22.835], [2.161, 0.217, 22.837], [9.922, 1.757, 20.253], [4.112, 3.246, 11.664], [9.038, 8.309, 17.826], [4.798, 2.035, 16.403], [8.718, 8.999, 14.545], [0.882, 7.318, 18.518], [4.836, -0.562, 14.544], [8.874, 0.722, 13.649], [9.934, 4.161, 20.184], [9.107, 5.024, 15.323], [4.515, 5.685, 20.253], [6.637, 8.843, 16.066], [0.249, 0.37, 14.85], [3.967, 4.244, 16.835], [2.611, 2.452, 18.314], [2.638, 1.301, 15.913], [2.562, 6.421, 15.447], [8.086, 9.5, 11.233], [1.339, 3.829, 16.507], [7.311, 6.532, 15.964]]}, "run_times": ["melt and quench of 2 cells with the learned potential PET-MAD, 64 runs (164 atoms): 2,375 to 5,383 s each on 4 vCPUs (AMD EPYC, Intel Xeon).", "r²SCAN relaxation, 128 runs (164 atoms): 133 to 978 s each on 16 vCPUs (AMD EPYC, Intel Xeon).", "HSE06 single point, 4 runs (164 atoms): 462 to 799 s each on 16 vCPUs (AMD EPYC, Intel Xeon)."]}